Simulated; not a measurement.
{"formula": "NbRh3", "space_group": "Pm-3m", "property": "relaxed structure and ground state", "method": {"name": "r²SCAN", "program": "ABINIT 10.8.3", "in_general": "The crystal is relaxed with density functional theory in ABINIT, a plane-wave PAW code, using r²SCAN, a meta-GGA functional, with spin. DFT starts from a learned potential's guess (PET-MAD or PET-OMat) where that lies near the starting structure, and from the starting structure too where the guess goes far. A few collinear magnetic orders are tried wherever a moment survives, and the relaxation keeps the starting symmetry unless such an order lowers it. All this is at 0 K, for perfectly ordered crystals, without zero-point energy, spin–orbit coupling, a Hubbard U or long-range dispersion forces. ABINIT's PAW files are the JTH set, which was made with PBE."}, "structure": {"cell": {"a": 3.868}, "sites": [["Nb", "1a", 0, 0, 0], ["Rh", "3c", 0, 0.5, 0.5]], "relaxed_in": "r²SCAN", "starting_structure": "a measured one from the Crystallography Open Database", "before_relaxation": {"space_group": "Pm-3m", "cell": {"a": 3.857}, "sites": [["Nb", "1a", 0, 0, 0], ["Rh", "3c", 0, 0.5, 0.5]]}}, "values": {"volume_Å3_per_atom": 14.47, "density_g_per_cm3": 11.52, "formation_energy_eV_per_atom": -0.577, "band_gap_eV": 0.0, "magnetic_order": "none"}, "measured": ["Measured at an unlisted temperature: a = 3.857 Å (Transactions of the Metallurgical Society of AIME 230, 1250, 1964; COD 1539040). The relaxed volume is 0.9% larger."], "notes_on_the_results": {"notes": ["Relaxed NbRh₃: space group Pm-3m, 4 atoms in the primitive cell, 14.47 Å³ per atom, 11.52 g/cm³", "Neighbours: Nb has 12 Rh at 2.74 Å [cuboctahedron]. Rh has 4 Nb at 2.74 Å and 8 Rh at 2.74 Å [cuboctahedron]. The shortest Nb–Nb distance is 3.87 Å.", "Formation energy: −0.577 eV per atom, from bcc Nb (space group Im-3m) and fcc Rh (space group Fm-3m).", "Magnetism: no moments. No lower state came from starting with parallel spins. The first, coarse run had moments, which died in the relaxation.", "Band gap (r²SCAN): none, so it is a metal. The density of states at the Fermi level, averaged over about 0.1 eV, is 0.50 per eV per atom."]}, "run_times": {"this_calculation": ["ABINIT, r²SCAN single point, 3 runs (4 atoms, light settings): from 44 s (500 k-points) to 1.7 min (500 k-points, spin-polarised) on 16 vCPUs, summing to 3.4 min.", "The learned potential PET-OMat, finite-difference Hessian to precondition DFT's relaxation, 3 runs (4 atoms): 7 to 9 s each on 4 vCPUs (AMD EPYC), summing to 24 s.", "ABINIT, r²SCAN relaxation, 3 runs (4 atoms, 2 steps): from 2.7 min (500 k-points, spin-polarised) to 3.0 min (2,048 k-points) on 16 vCPUs, summing to 8.4 min.", "ABINIT, r²SCAN single point with band energies (4 atoms, 686 k-points, bands at 85 k-points): 94 s on 16 vCPUs (Intel Xeon).", "Together these used 3.6 vCPU-hours."]}}